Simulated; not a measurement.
{"formula": "BiRhS2", "space_group": "P3m1", "property": "relaxed structure and formation energy", "method": {"name": "r²SCAN+rVV10", "program": "dft", "known_error": "On layered crystals in our tests, it missed measured formation enthalpies by 0.08 eV per atom and volumes by 1.9% on average. Its competing phases and elements may have used any of our builds. Put on one zero, their energies agreed within 0.13 meV per atom in nine of ten, but about one magnetic run in fifty ended in another state."}, "notes": ["A learned potential took the relaxation's first steps, and DFT finished it. No distortion of lower symmetry was looked for, except any that an order of spins or orbitals brings, so the crystal may be unstable against one.", "The values with spin–orbit coupling rest on a further run, with no atom moved. All the others leave it out.", "The hull is built from a list of measured and predicted phases of these elements, in the same method. Most of those were relaxed by a learned potential and then loosely by DFT, which in a few left the potential's cell as it was.", "In our tests the cohesive energies of 22 transition metals missed by 0.4 eV per atom on average, and a compound carries its elements' errors in proportion.", "Without spin–orbit coupling, which lowers free atoms of Tl, Pb, Bi and Po, the cohesive energy is too high.", "The states at the Fermi level are averaged over about 0.1 eV.", "A label such as S1 counts that element's sites, in the structure's order.", "The formation energy is relative to rhombohedral Bi, fcc Rh and orthorhombic S₈.", "Our list of phases has no other structure of this formula, so none was compared."], "structure": {"cell": {"a": 3.509, "c": 7.839}, "sites": [["Bi", "1a", 0, 0, 0], ["Rh", "1b", "1/3", "2/3", 0.4896], ["S", "1a", 0, 0, 0.3393], ["S", "1c", "2/3", "1/3", 0.65]], "relaxed_in": "r²SCAN+rVV10", "before_relaxation": {"source": "a calculated one from the Alexandria database", "space_group": "P3m1", "cell": {"a": 3.551, "c": 7.867}, "sites": [["Bi", "1a", 0, 0, 0], ["Rh", "1b", "1/3", "2/3", 0.4922], ["S", "1a", 0, 0, 0.3437], ["S", "1c", "2/3", "1/3", 0.6521]]}}, "values": {"formation_energy_eV_per_atom": -0.457, "energy_above_hull_meV_per_atom": 83, "cohesive_energy_eV_per_atom": 4.09, "band_gap_eV": 0.0, "states_at_fermi_level_per_eV_per_atom": 0.17, "unenhanced_sommerfeld_coefficient_mJ_per_K2_per_mol_of_atoms": 0.39, "density_g_per_cm3": 7.47, "volume_Å3_per_atom": 20.9, "magnetic_order": "none", "formation_energy_with_spin_orbit_eV_per_atom": -0.449, "band_gap_with_spin_orbit_eV": 0.0, "states_at_fermi_level_with_spin_orbit_per_eV_per_atom": 0.18, "dimensions_of_bonding": 2, "is_polar": true, "nearest_neighbours_Å": {"Rh–S": 2.34, "Bi–S": 2.66}, "neighbours": {"Bi": "4 S (1 at 2.66 and 3 at 3.41 Å) [BiS₄, with angles of 62 and 144°]", "Rh": "6 S (3 at 2.34 and 3 at 2.38 Å) [RhS₆ octahedron, angles 84 to 97°]", "S1": "3 Rh at 2.34 Å and 1 Bi at 2.66 Å", "S2": "3 Rh at 2.38 Å and 3 Bi at 3.41 Å"}, "shortest_distances_of_other_pairs_Å": {"Bi–Bi": 3.51, "Rh–Rh": 3.51}, "lowest_mixture_of_other_formulas": [{"formula": "BiRhS", "space_group": "P2_13", "share_of_atoms": 0.375, "formation_energy_eV_per_atom": -0.522, "structure_is_from": "the Materials Project"}, {"formula": "Bi2S3", "space_group": "Pnma", "share_of_atoms": 0.312, "formation_energy_eV_per_atom": -0.454, "structure_is_from": "the Materials Project"}, {"formula": "Rh2S3", "space_group": "Pbcn", "share_of_atoms": 0.312, "formation_energy_eV_per_atom": -0.647, "structure_is_from": "the Materials Project"}], "energy_above_that_mixture_meV_per_atom": 83}, "notes_on_the_results": {"notes": ["Through its 4 S, Bi shares edges with 3 Rh, and corners with 6 Bi (Bi–S–Bi 62°) and 6 Rh. Through its 6 S, Rh shares edges with 3 Bi and 6 Rh, and corners with 6 Bi.", "The strongest bonds, judged by their lengths, form layers, and the shortest contact between those is Bi–S at 3.41 Å. The longer bonds between the layers would make it count as three-dimensional if all were about 0.1 Å shorter, so calling it layered says little about how firmly the layers hold.", "No lower state came from starting with parallel spins."]}, "run_times": {"relaxation_and_ground_state": ["The learned potential PET-MAD, first guess at the structure, which DFT may not use (4 atoms): 11 s on 4 vCPUs (Intel Xeon).", "r²SCAN+rVV10 single point, 4 runs (4 atoms): from 10 s (144 k-points, spin-polarised) to 18 s (450 k-points, spin-polarised, light settings) on 4 vCPUs (Intel Xeon), summing to 53 s.", "r²SCAN+rVV10 relaxation (4 atoms, 540 k-points, 7 steps): 10 s on 4 vCPUs (AMD EPYC).", "r²SCAN+rVV10 relaxation (4 atoms, 3,087 k-points, 7 steps): 12 s on 16 vCPUs (AMD EPYC).", "r²SCAN+rVV10 single point with band energies (4 atoms, 605 k-points, bands at 323 k-points): 30 s on 4 vCPUs (Intel Xeon).", "r²SCAN+rVV10 single point with density of states (4 atoms, 1,944 k-points): 21 s on 16 vCPUs (Intel Xeon).", "r²SCAN+rVV10+SOC single point with density of states (4 atoms, 1,944 k-points): 36 s on 16 vCPUs (Intel Xeon).", "Together these used 25 vCPU-minutes."]}}